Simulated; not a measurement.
{"formula": "Ag2ZnSnTe3S", "space_group": "Cm", "property": "relaxed structure and formation energy", "method": {"name": "r²SCAN+rVV10", "program": "dft", "known_error": "On compounds with a large volume per atom in our tests, it missed measured formation enthalpies by 0.06 eV per atom and volumes by 1.7% on average. Its competing phases and elements may have used any of our builds. Put on one zero, their energies agreed within 0.13 meV per atom in nine of ten, but about one magnetic run in fifty ended in another state."}, "notes": ["A learned potential took the relaxation's first steps, and DFT finished it. No distortion of lower symmetry was looked for, except any that an order of spins or orbitals brings, so the crystal may be unstable against one.", "The values with spin–orbit coupling rest on a further run, with no atom moved. All the others leave it out.", "The hull is built from a list of measured and predicted phases of these elements, in the same method. Most of those were relaxed by a learned potential and then loosely by DFT, which in a few left the potential's cell as it was.", "In our tests the cohesive energies of 22 transition metals missed by 0.4 eV per atom on average, and a compound carries its elements' errors in proportion.", "A label such as Te1 counts that element's sites, in the structure's order.", "The formation energy is relative to fcc Ag, hcp Zn, grey Sn, trigonal Te and orthorhombic S₈.", "Our list of phases has no other structure of this formula, so none was compared.", "r²SCAN+rVV10 puts Cu's and Ag's filled d levels too high, so such a compound's gap is typically 0.6 to 1.1 eV too narrow, and can close."], "caution": "Some of these results are doubtful; see the notes after them.", "structure": {"cell": {"a": 8.418, "b": 8.656, "c": 7.628, "beta": 123.26}, "sites": [["Ag", "4b", 0, 0.2216, 0], ["Zn", "2a", 0.4659, 0, 0.4602], ["Sn", "2a", 0.9992, 0, 0.4731], ["Te", "2a", 0.6027, 0, 0.2151], ["Te", "4b", 0.1098, 0.262, 0.721], ["S", "2a", 0.1317, 0, 0.2521]], "relaxed_in": "r²SCAN+rVV10", "before_relaxation": {"source": "a calculated one from the Open Quantum Materials Database", "space_group": "Cm", "cell": {"a": 8.602, "b": 8.808, "c": 7.711, "beta": 123.59}, "sites": [["Ag", "4b", 0, 0.2244, 0], ["Zn", "2a", 0.4631, 0, 0.4607], ["Sn", "2a", 0.9985, 0, 0.4743], ["Te", "2a", 0.602, 0, 0.217], ["Te", "4b", 0.1112, 0.2621, 0.7242], ["S", "2a", 0.1288, 0, 0.2509]]}}, "values": {"formation_energy_eV_per_atom": -0.262, "energy_above_hull_meV_per_atom": 100, "cohesive_energy_eV_per_atom": 3.02, "band_gap_eV": 0.0, "states_at_fermi_level_per_eV_per_atom": 0.006, "unenhanced_sommerfeld_coefficient_mJ_per_K2_per_mol_of_atoms": 0.015, "density_g_per_cm3": 5.82, "volume_Å3_per_atom": 29.05, "magnetic_order": "none", "formation_energy_with_spin_orbit_eV_per_atom": -0.258, "band_gap_with_spin_orbit_eV": 0.0, "states_at_fermi_level_with_spin_orbit_per_eV_per_atom": 0.003, "dimensions_of_bonding": 3, "is_polar": true, "nearest_neighbours_Å": {"Zn–S": 2.35, "Sn–S": 2.48, "Ag–S": 2.5, "Zn–Te": 2.65}, "neighbours": {"Ag": "1 S at 2.50 Å and 3 Te at 2.77 Å [AgSTe₃ tetrahedron, angles 99 to 120°]", "Zn": "1 S at 2.35 Å and 3 Te (2 at 2.65 and 1 at 2.68 Å) [ZnSTe₃ tetrahedron, angles 102 to 113°]", "Sn": "1 S at 2.48 Å and 3 Te (2 at 2.77 and 1 at 2.79 Å) [SnSTe₃ tetrahedron]", "Te1": "1 Zn at 2.68 Å, 2 Ag at 2.77 Å and 1 Sn at 2.79 Å", "Te2": "1 Zn at 2.65 Å, 1 Sn at 2.77 Å and 2 Ag at 2.77 Å", "S": "1 Zn at 2.35 Å, 1 Sn at 2.48 Å and 2 Ag at 2.50 Å"}, "shortest_distances_of_other_pairs_Å": {"Ag–Ag": 3.84, "Zn–Sn": 3.98}, "lowest_mixture_of_other_formulas": [{"formula": "AgSnTe2", "space_group": "R-3m", "share_of_atoms": 0.5, "formation_energy_eV_per_atom": -0.208, "structure_is_by_analogy": true}, {"formula": "ZnS", "space_group": "F-43m", "share_of_atoms": 0.25, "formation_energy_eV_per_atom": -0.973, "structure_is_from": "the Materials Project"}, {"formula": "Ag2Te", "space_group": "P2_1/c", "share_of_atoms": 0.188, "formation_energy_eV_per_atom": -0.081, "structure_is_from": "the Materials Project"}, {"formula": "Te", "share_of_atoms": 0.062}], "energy_above_that_mixture_meV_per_atom": 100}, "notes_on_the_results": {"notes": ["The states at the Fermi level are averaged over about 0.1 eV. The mesh of k-points doesn't resolve so few, so they and the Sommerfeld coefficient are only rough.", "Through its 3 Te and 1 S, Ag shares corners with 4 Ag (Ag–S/Te–Ag 100 to 121°), 4 Zn and 4 Sn. Through its 3 Te and 1 S, Zn shares corners with 8 Ag and 4 Sn. Through its 3 Te and 1 S, Sn shares corners with 8 Ag and 4 Zn.", "No lower state came from starting with parallel spins.", "Any gap is under 0.05 eV, as the valence and conduction bands touch or nearly do.", "With spin–orbit coupling it has no gap, as the valence and conduction bands touch."]}, "run_times": {"relaxation_and_ground_state": ["The learned potential PET-MAD, first guess at the structure, which DFT may not use (8 atoms): 14 s on 4 vCPUs (AMD EPYC).", "r²SCAN+rVV10 single point, 2 runs (8 atoms): 41 s (147 k-points, light settings) and 63 s (36 k-points, spin-polarised) on 4 vCPUs (Intel Xeon).", "r²SCAN+rVV10 single point, 3 runs (8 atoms): from 10 s (147 k-points, spin-polarised, light settings) to 16 s (384 k-points) on 16 vCPUs (AMD EPYC), summing to 39 s.", "r²SCAN+rVV10 relaxation, 2 runs (8 atoms): 16 s (75 k-points, 7 steps) and 17 s (180 k-points, 5 steps) on 16 vCPUs (AMD EPYC).", "r²SCAN+rVV10 single point with band energies, 2 runs (8 atoms, 180 k-points): 9 s (bands at 15 k-points) and 31 s (bands at 289 k-points) on 16 vCPUs (AMD EPYC).", "r²SCAN+rVV10 single point with density of states (8 atoms, 75 k-points, 600-point k-mesh for the density of states): 20 s on 16 vCPUs (AMD EPYC).", "r²SCAN+rVV10+SOC single point with density of states (8 atoms, 75 k-points, 600-point k-mesh for the density of states): 99 s on 16 vCPUs (AMD EPYC).", "r²SCAN+rVV10+SOC single point with band energies, 2 runs (8 atoms, 75 k-points): 20 s (bands at 9 k-points) and 59 s (with a search for the band edges over many further k-points) on 16 vCPUs (AMD EPYC).", "Together these used 91 vCPU-minutes."]}}